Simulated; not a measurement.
{"material": "HfO2 with Nb on 3.12% of the cation sites and N on 1.56% of the anion sites, stress-free", "series": ["Fluorite oxides with 1 Nb on cation sites and 1 N on anion sites, in a cell of 32 formula units, stress-free: the host changes", "HfO2 with 1 X on cation sites and 1 N on anion sites, in a cell of 32 formula units, stress-free: the element X changes", "HfO2 with n Nb on cation sites and n N on anion sites, in a cell of 32 formula units, stress-free: the number n changes"], "method": "Plane-wave PAW DFT in our DFT code, with static nuclei, in a neutral periodic cell of 32 formula units, Hf31NbO63N. Structures were searched with the learned potential PET-MAD, which also proposed the steps, and relaxed on r²SCAN+rVV10's forces at the k-point (¼, ¼, ¼). Values in r²SCAN, PBEsol and LDA are each relaxed again in that functional, on its own lattice, and HSE06's are single points on the r²SCAN+rVV10 structures. Energies, gaps and charges are taken on four k-points that include Γ, after a search for lower electronic states, which also tries spin in the main method, and in the others if the gap is narrow. A gap is between the last filled and the first empty level there, a defect's included. The smooth cutoff is centred at 570 eV, or 510 eV in HSE06. The cell's edges are free and its angles held. The polar phase's long axis is a, its polar and spacer layers alternate along b, and its polar axis is c. Space groups are those of the pure oxides. The starting state was tested for a plateau by relaxing its atoms further, towards 0.001 eV/Å, and then its cell if they moved, and any fall of over 0.5 meV per formula unit was kept. The reversed states and any minimum on a route weren't tested so. The cations are in one fixed quasi-random arrangement. Coordinations are Hoppe's effective ones, with their weighted bond lengths. The dopants' and vacancies' sites aren't searched again in the reversed state, so it can differ in energy. Uniform reversal is a climbing elastic band on which the rows of anions along c are held in step, as is the ions' net shift along a and b. The atoms are otherwise free. A barrier is its top over the starting state. That top wasn't tested for a second unstable direction, so a lower way may lie beside it. The polarisation is half the charge that a reversal moves along c, by Berry phases. Those phases, and the images' and the reversed state's energies, are at (¼, ¼, ¼). The steepest slope is the field along c at which the band's own path would run downhill throughout. Nothing is relaxed in a field, so it only estimates the intrinsic coercive field. Real films switch by nuclei and moving walls, at lower fields. The free path holds no atoms, and its barrier depends on the cell's size. It was searched with PET-MAD, on which its way between the saddles rests. The other methods have only the saddle that is highest in the main one.", "known_errors": ["The checks against measurements give mean differences, for r²SCAN+rVV10 unless another method is named. Our marks were set beforehand. A value's is in brackets, and changes between compositions or stresses have to be within 50% of their size, with 80% going the right way.", "The polarisation by the tetragonal route, against spontaneous ones inferred from Y-doped HfO2 films: 12% off on 3 values (mark 20%). This met our marks.", "That polarisation, against √3 times the remanent one of (111) HfO2 films with Ce, Y or Zr: 2.1 times as large on 5 values (mark 20%); the changes are 46% off; 2 of 2 go the right way. This missed our marks. A remanent value counts only the part of a film that is polar and switches.", "The steepest slope of a uniform reversal's energy against its polarisation, on the route where it's least, against the coercive fields along c of (111) HfO2 films with Ce, Y or Zr: 7.7 times as large on 5 values (mark 50%). This missed our marks. Films switch by nuclei and moving walls.", "Barriers have no measured values. Other dopants weren't checked, nor the effects of vacancies or strain.", "VASP's r²SCAN+rVV10 differs by 4% on 22 barriers (of 74 meV per formula unit on average).", "In undoped crystals, on 24 barriers (of 106 meV per formula unit on average), the differences from the RPA are 5% for r²SCAN+rVV10, 7% for r²SCAN, 5% for PBEsol, 9% for LDA and 12% for HSE06.", "The free path is searched twice, the second time harder, and the lower sound one is kept. ", "Our DFT code warns that the Berry phases' mesh is coarse, but 2×2×4 k-points changed 15 polarisations by 0.3% at most.", "Another quasi-random arrangement of the dopants changed 48 uniform barriers by 11% on average, and 37 meV per formula unit at most."], "starting_state": {"r²SCAN+rVV10": {"a_b_c_A": [5.231, 5.013, 5.043], "volume_per_cation_site_A3": 33.06, "by_element": {"Nb": {"coordination": 6.3, "bond_A": 2.054, "bader_charge_e": 2.78}, "Hf": {"coordination": 6.8, "bond_A": 2.132, "bader_charge_e": 2.73}, "O": {"coordination": 3.4, "bond_A": 2.129, "bader_charge_e": -1.36}, "N": {"coordination": 3.4, "bond_A": 2.081, "bader_charge_e": -1.59}}, "mean_anion_shifts_from_fluorite_A": {"tetragonal_along_a": 0.354, "polar_along_c": 0.285, "antipolar_along_c": 0.285}}, "gap_eV": {"r²SCAN+rVV10": 3.62, "HSE06": 4.63}}, "uniform_reversal": {"by the tetragonal structure": {"motion": "The threefold oxygens go back through their fluorite sites, and the same layers end polar.", "barrier_meV_per_formula_unit": {"r²SCAN+rVV10": 83.5, "r²SCAN": 83.2, "PBEsol": 82.8, "LDA": 75.7, "HSE06": 76.5}, "polarisation_uC_per_cm2": {"r²SCAN+rVV10": 53.9, "r²SCAN": 51.9, "PBEsol": 54.3, "LDA": 56.8}, "steepest_slope_as_a_field_there_and_back_MV_per_cm": {"r²SCAN+rVV10": [18.6, 20.7], "r²SCAN": [19.1, 20.0], "PBEsol": [20.2, 20.8], "LDA": [18.4, 18.9]}, "reversed_state's_energy_meV_per_formula_unit": {"r²SCAN+rVV10": -0.9, "r²SCAN": -0.9, "PBEsol": -1.3, "LDA": -1.5}, "r²SCAN+rVV10": {"tetragonal_minimum": "yes", "anions'_mean_travel_against_the_cations_A": 0.571, "effective_charge_of_an_anion_over_that_travel_e": -1.95, "images": {"charge_switched_uC_per_cm2": [0.0, 7.1, 14.3, 21.7, 29.2, 36.3, 53.3, 63.9, 73.1, 84.7, 93.8, 100.8, 107.8], "energy_meV_per_formula_unit": [0.0, 10.6, 35.5, 61.8, 77.0, 80.5, 76.1, 80.0, 83.6, 71.1, 38.9, 10.8, -0.9], "largest_force_left_eV_per_A": 0.03}}, "top": {"r²SCAN+rVV10": {"a_b_c_A": [5.203, 5.05, 5.056], "volume_per_cation_site_A3": 33.22, "by_element": {"Nb": {"coordination": 4.5, "bond_A": 1.952, "bader_charge_e": 2.73}, "Hf": {"coordination": 6.4, "bond_A": 2.126, "bader_charge_e": 2.73}, "O": {"coordination": 3.2, "bond_A": 2.121, "bader_charge_e": -1.36}, "N": {"coordination": 2.7, "bond_A": 2.034, "bader_charge_e": -1.59}}, "mean_anion_shifts_from_fluorite_A": {"tetragonal_along_a": 0.3, "polar_along_c": -0.095, "antipolar_along_c": -0.06}}, "gap_eV": {"r²SCAN+rVV10": 3.88, "HSE06": 4.9}}}, "with the layers changing roles": {"motion": "The spacer layers turn polar as the polar ones turn into spacers. Halfway is the Pbcn structure, or the tetragonal one where the antipolar shift vanishes.", "barrier_meV_per_formula_unit": {"r²SCAN+rVV10": 87.0, "r²SCAN": 60.0, "PBEsol": 86.4, "LDA": 130.7, "HSE06": 46.6}, "HSE06_along_the_band": {"about": "The r²SCAN+rVV10 top is image 8, where the start is 0. HSE06 was run on each inner image whose r²SCAN+rVV10 energy over the start is positive and exceeds 80% of HSE06's at that top, and its highest counts as its top. Its own path wasn't relaxed.", "energy_by_image_meV_per_formula_unit": {"2": 31.7, "3": 45.4, "4": 42.2, "5": 13.4, "6": -9.9, "7": 12.5, "8": 43.4, "9": 46.6, "10": 32.9}}, "another_way": "In r²SCAN+rVV10 this band keeps an antipolar shift halfway, as the Pbcn structure does. A second band to the same state, begun by the tetragonal structure, has a barrier of 82.3 meV per formula unit. So this route's other values aren't for the lowest way to that state.", "polarisation_uC_per_cm2": {"r²SCAN+rVV10": 54.6, "r²SCAN": 52.5, "PBEsol": 54.9, "LDA": 57.5}, "steepest_slope_as_a_field_there_and_back_MV_per_cm": {"r²SCAN+rVV10": [16.0, 16.4], "r²SCAN": [18.7, 17.9], "PBEsol": [15.8, 16.0], "LDA": [21.2, 21.3]}, "reversed_state's_energy_meV_per_formula_unit": {"r²SCAN+rVV10": 0.5, "r²SCAN": 0.6, "PBEsol": 1.8, "LDA": 2.1}, "antipolar_shift_near_halfway_A": {"r²SCAN+rVV10": 0.4, "r²SCAN": 0.41, "PBEsol": 0.4, "LDA": 0.39}, "r²SCAN+rVV10": {"anions'_mean_travel_against_the_cations_A": 0.573, "effective_charge_of_an_anion_over_that_travel_e": -1.96, "images": {"charge_switched_uC_per_cm2": [0.0, 10.8, 22.2, 31.9, 39.1, 48.9, 54.9, 60.5, 77.4, 86.8, 98.2, 109.1], "energy_meV_per_formula_unit": [0.0, 16.6, 53.3, 79.1, 86.3, 72.9, 60.2, 72.5, 87.2, 80.4, 54.8, 17.4, 0.5], "largest_force_left_eV_per_A": 0.03}}, "top": {"r²SCAN+rVV10": {"a_b_c_A": [5.502, 4.993, 5.113], "volume_per_cation_site_A3": 35.11, "by_element": {"Nb": {"coordination": 5.0, "bond_A": 1.981, "bader_charge_e": 2.74}, "Hf": {"coordination": 5.8, "bond_A": 2.086, "bader_charge_e": 2.74}, "O": {"coordination": 2.9, "bond_A": 2.085, "bader_charge_e": -1.37}, "N": {"coordination": 2.2, "bond_A": 1.956, "bader_charge_e": -1.53}}, "mean_anion_shifts_from_fluorite_A": {"tetragonal_along_a": 0.48, "polar_along_c": -0.097, "antipolar_along_c": 0.309}}, "gap_eV": {"r²SCAN+rVV10": 3.89, "HSE06": 4.93}}}, "across the cation planes": {"motion": "The threefold oxygens go on through a plane of cations, by the Pbcm structure. That moves charge the opposite way to the other two routes.", "barrier_meV_per_formula_unit": {"r²SCAN+rVV10": 161.7, "r²SCAN": 175.2, "PBEsol": 160.6, "LDA": 156.6, "HSE06": 190.5}, "polarisation_uC_per_cm2": {"r²SCAN+rVV10": 67.7, "r²SCAN": 69.0, "PBEsol": 67.4, "LDA": 67.1}, "steepest_slope_as_a_field_there_and_back_MV_per_cm": {"r²SCAN+rVV10": [19.4, 18.9], "r²SCAN": [20.2, 19.9], "PBEsol": [20.4, 20.4], "LDA": [20.9, 20.7]}, "reversed_state's_energy_meV_per_formula_unit": {"r²SCAN+rVV10": 3.8, "r²SCAN": 4.5, "PBEsol": 3.3, "LDA": 2.7}, "r²SCAN+rVV10": {"anions'_mean_travel_against_the_cations_A": 0.685, "effective_charge_of_an_anion_over_that_travel_e": -2.04, "images": {"charge_switched_uC_per_cm2": [0.0, 8.1, 19.1, 32.6, 48.2, 65.1, 86.0, 102.9, 116.6, 127.4, 135.4], "energy_meV_per_formula_unit": [0.0, 10.6, 45.0, 98.9, 147.0, 161.8, 148.6, 102.2, 49.2, 14.5, 3.8], "largest_force_left_eV_per_A": 0.06}}, "top": {"r²SCAN+rVV10": {"a_b_c_A": [5.235, 4.942, 4.99], "volume_per_cation_site_A3": 32.27, "by_element": {"Nb": {"coordination": 5.7, "bond_A": 2.025, "bader_charge_e": 2.77}, "Hf": {"coordination": 6.4, "bond_A": 2.123, "bader_charge_e": 2.71}, "O": {"coordination": 3.2, "bond_A": 2.111, "bader_charge_e": -1.35}, "N": {"coordination": 3.7, "bond_A": 2.075, "bader_charge_e": -1.6}}, "mean_anion_shifts_from_fluorite_A": {"tetragonal_along_a": 0.385, "polar_along_c": 0.607, "antipolar_along_c": 0.609}}, "gap_eV": {"r²SCAN+rVV10": 3.76, "HSE06": 4.78}}}}, "easiest_uniform_route": {"r²SCAN+rVV10": "with the layers changing roles or by the tetragonal structure (within 2 meV)", "r²SCAN": "with the layers changing roles", "note": "r²SCAN+rVV10 counts the second band with the layers changing roles. The other methods have only the first bands."}, "lowest_free_path_found": {"search": "PET-MAD relaxed 14 paths, towards 3 reversed states. The one that was kept, by its r²SCAN+rVV10 top, began as the route across the cation planes, taken by single rows of oxygen. It has 6 high summits in PET-MAD, of which r²SCAN+rVV10 refined 1. No path began from the second, lower band with the layers changing roles, which might have led to a lower one.", "barrier_meV_per_formula_unit": {"r²SCAN+rVV10": 60.2, "r²SCAN": 65.0, "PBEsol": 58.6, "LDA": 58.0}, "PET-MAD": {"deepest_well_on_the_way_under_both_polar_states_meV_per_formula_unit": 13}, "r²SCAN+rVV10": {"barrier_eV_per_cell": 1.93, "barrier_over_the_lowest_uniform_one": 0.73, "rows_of_oxygen_at_the_top": {"under a fifth of the way": 0, "on their way": 3, "over four fifths of the way": 5}}, "top": {"r²SCAN+rVV10": {"a_b_c_A": [5.221, 4.987, 5.038], "volume_per_cation_site_A3": 32.79, "by_element": {"Nb": {"coordination": 6.4, "bond_A": 2.058, "bader_charge_e": 2.79}, "Hf": {"coordination": 6.7, "bond_A": 2.13, "bader_charge_e": 2.72}, "O": {"coordination": 3.4, "bond_A": 2.125, "bader_charge_e": -1.36}, "N": {"coordination": 3.7, "bond_A": 2.095, "bader_charge_e": -1.6}}, "mean_anion_shifts_from_fluorite_A": {"tetragonal_along_a": 0.321, "polar_along_c": 0.809, "antipolar_along_c": 0.808}}, "gap_eV": {"r²SCAN+rVV10": 3.64, "HSE06": 4.65}}}, "changes": {"from": "HfO2, stress-free", "the barrier to uniform reversal by the tetragonal structure, in meV per formula unit": {"r²SCAN+rVV10": -2.1, "r²SCAN": -1.4, "PBEsol": 3.0, "LDA": -3.2, "HSE06": -3.7, "methods_agree_on_the_sign": "no"}, "the barrier to uniform reversal with the layers changing roles, in meV per formula unit": {"r²SCAN+rVV10": -5.8, "r²SCAN": -5.5, "PBEsol": -3.9, "LDA": -3.9, "HSE06": -5.4, "methods_agree_on_the_sign": "yes"}, "the barrier to uniform reversal across the cation planes, in meV per formula unit": {"r²SCAN+rVV10": -6.0, "r²SCAN": -6.8, "PBEsol": -9.9, "LDA": -9.6, "HSE06": -9.6, "methods_agree_on_the_sign": "yes"}, "the barrier on the lowest free path found, in meV per formula unit": {"r²SCAN+rVV10": -0.7, "r²SCAN": -0.4, "PBEsol": -1.4, "LDA": -1.7, "HSE06": -0.8, "methods_agree_on_the_sign": "too close to tell"}, "the polarisation that reverses by the tetragonal structure, in μC/cm²": {"r²SCAN+rVV10": 0.0, "r²SCAN": -0.3, "PBEsol": -0.1, "LDA": -0.1, "methods_agree_on_the_sign": "too close to tell"}, "the polarisation that reverses across the cation planes, in μC/cm²": {"r²SCAN+rVV10": -0.5, "r²SCAN": -0.3, "PBEsol": -0.3, "LDA": -0.3, "methods_agree_on_the_sign": "too close to tell"}}, "r²SCAN+rVV10_structure_at_the_top_by_the_tetragonal_structure": {"cell_A": [[10.406, 0.0, 0.0], [0.0, 10.101, 0.0], [0.0, 0.0, 10.113]], "fractional_positions": {"Nb": "0.9986 0.0067 0.0257", "Hf": "0.0030 0.0025 0.5192; 0.0008 0.2422 0.2641; 0.0016 0.2451 0.7698; 0.9934 0.4979 0.0257; 0.9946 0.4965 0.5227; 0.9981 0.7494 0.2754; 0.0029 0.7495 0.7771; 0.2581 0.0065 0.2739; 0.2575 0.9993 0.7703; 0.2509 0.2544 0.0276; 0.2470 0.2541 0.5279; 0.2533 0.5071 0.2808; 0.2527 0.5022 0.7803; 0.2424 0.7446 0.0251; 0.2387 0.7462 0.5272; 0.4892 0.0030 0.0230; 0.4947 0.0029 0.5220; 0.5030 0.2525 0.2793; 0.5037 0.2517 0.7767; 0.4965 0.5034 0.0310; 0.4981 0.5044 0.5311; 0.5100 0.7455 0.2793; 0.5126 0.7442 0.7772; 0.7508 0.0014 0.2701; 0.7496 0.0010 0.7708; 0.7438 0.2398 0.0223; 0.7483 0.2437 0.5204; 0.7571 0.4959 0.2751; 0.7588 0.4987 0.7759; 0.7438 0.7461 0.0286; 0.7499 0.7498 0.5264", "O": "0.1490 0.1210 0.1395; 0.1035 0.1196 0.3890; 0.1497 0.1216 0.6437; 0.0943 0.1078 0.8914; 0.0964 0.3689 0.1377; 0.1566 0.3724 0.3910; 0.0947 0.3675 0.6378; 0.1570 0.3593 0.8843; 0.1468 0.6282 0.1585; 0.1002 0.6243 0.4068; 0.1487 0.6230 0.6581; 0.1027 0.6168 0.9062; 0.0830 0.8695 0.1275; 0.1575 0.8671 0.3781; 0.0917 0.8656 0.6328; 0.1642 0.8558 0.8736; 0.3982 0.1391 0.1477; 0.3517 0.1392 0.3979; 0.4010 0.1361 0.6473; 0.3466 0.1320 0.8980; 0.3431 0.3932 0.1383; 0.4078 0.3925 0.3875; 0.3446 0.3899 0.6387; 0.4063 0.3845 0.8913; 0.3979 0.6402 0.1450; 0.3526 0.6414 0.3952; 0.3987 0.6392 0.6452; 0.3543 0.6334 0.8967; 0.3300 0.9002 0.1131; 0.4145 0.9000 0.3619; 0.3368 0.8979 0.6115; 0.4151 0.8937 0.8646; 0.6431 0.1126 0.1391; 0.6025 0.1188 0.3898; 0.6490 0.1162 0.6382; 0.5987 0.1165 0.8901; 0.5945 0.3660 0.1400; 0.6562 0.3655 0.3898; 0.5954 0.3687 0.6406; 0.6580 0.3653 0.8887; 0.6476 0.6178 0.1540; 0.6039 0.6191 0.4042; 0.6511 0.6217 0.6537; 0.6043 0.6173 0.9037; 0.5866 0.8624 0.1294; 0.6579 0.8642 0.3860; 0.5927 0.8669 0.6334; 0.6625 0.8619 0.8842; 0.8525 0.1285 0.3886; 0.8996 0.1258 0.6368; 0.8472 0.1386 0.8799; 0.8436 0.3747 0.1320; 0.9078 0.3801 0.3799; 0.8441 0.3781 0.6325; 0.9110 0.3886 0.8781; 0.8990 0.6166 0.1559; 0.8508 0.6243 0.4029; 0.9023 0.6212 0.6538; 0.8528 0.6320 0.9023; 0.8399 0.8592 0.1606; 0.9041 0.8745 0.4047; 0.8468 0.8696 0.6570; 0.9101 0.8866 0.9049", "N": "0.8971 0.1153 0.1339"}}, "run_times": ["tighter r²SCAN+rVV10 relaxations of the phases in our DFT code, 5 runs (96 atoms): 58 to 413 s each on 8 vCPUs (AMD EPYC, Intel Xeon).", "one route's r²SCAN+rVV10 relaxations and elastic bands in our DFT code, with starts and steps from PET-MAD, 4 runs (96 atoms): 722 to 1,984 s each on 8 vCPUs (AMD EPYC).", "a search for paths with PET-MAD, and its r²SCAN+rVV10 saddles in our DFT code, 2 runs (96 atoms): 1,314 to 1,316 s each on 16 vCPUs (AMD EPYC, Intel Xeon).", "r²SCAN+rVV10 single points in our DFT code, with a search for lower electronic states and Bader charges (96 atoms): 2,664 s on 8 vCPUs (Intel Xeon).", "the phases, bands and saddle relaxed again in r²SCAN, in our DFT code, with steps from PET-MAD (96 atoms): 1,756 s on 8 vCPUs (AMD EPYC).", "tighter r²SCAN relaxations of the phases in our DFT code (96 atoms): 252 s on 8 vCPUs (AMD EPYC).", "r²SCAN single points in our DFT code, with a search for lower electronic states (96 atoms): 1,007 s on 8 vCPUs (AMD EPYC).", "the phases, bands and saddle relaxed again in PBEsol, in our DFT code, with steps from PET-MAD (96 atoms): 2,452 s on 8 vCPUs (AMD EPYC).", "tighter PBEsol relaxations of the phases in our DFT code (96 atoms): 385 s on 8 vCPUs (Intel Xeon).", "PBEsol single points in our DFT code, with a search for lower electronic states (96 atoms): 911 s on 8 vCPUs (Intel Xeon).", "the phases, bands and saddle relaxed again in LDA, in our DFT code, with steps from PET-MAD (96 atoms): 4,204 s on 8 vCPUs (Intel Xeon).", "tighter LDA relaxations of the phases in our DFT code (96 atoms): 430 s on 8 vCPUs (Intel Xeon).", "LDA single points in our DFT code, with a search for lower electronic states (96 atoms): 261 s on 8 vCPUs (AMD EPYC).", "HSE06 single points in our DFT code, with a search for lower electronic states (96 atoms): 2,425 s on 16 vCPUs (AMD EPYC).", "r²SCAN+rVV10 single points in our DFT code, with a search for lower electronic states and Berry phases (96 atoms): 4,196 s on 16 vCPUs (Intel Xeon).", "r²SCAN single points in our DFT code, with a search for lower electronic states and Berry phases (96 atoms): 2,420 s on 8 vCPUs (Intel Xeon).", "PBEsol single points in our DFT code, with a search for lower electronic states and Berry phases (96 atoms): 790 s on 8 vCPUs (Intel Xeon).", "LDA single points in our DFT code, with a search for lower electronic states and Berry phases (96 atoms): 570 s on 8 vCPUs (Intel Xeon).", "r²SCAN+rVV10 single points in our DFT code, with a search for lower electronic states (96 atoms): 209 s on 16 vCPUs (Intel Xeon).", "HSE06 single points in our DFT code, with a search for lower electronic states (96 atoms): 85 s on one H100."]}